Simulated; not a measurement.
{"formula": "Cu2TiF8", "space_group": "C2/m", "property": "magnetic ordering temperature, exchange couplings and magnons", "method": {"name": "r²SCAN+U+rVV10 (U = 3 eV on Cu and 1.4 eV on Ti) fit to collinear orders' energies, with a classical Monte Carlo", "program": "The DFT code and UppASD 6.0.2", "known_error": "Our tests had too few crystals with such spins to give its error."}, "notes": ["The couplings are from the energies of collinear orders, with the relaxed crystal held. 19 runs were made, in cells of up to 22 atoms. The k-meshes have 40 to 75 points.", "The Curie–Weiss temperature is much rougher than an ordering temperature, and can have the wrong sign where couplings compete.", "With the same couplings, quantum spins S would have mean-field and Curie–Weiss temperatures (S + 1)/S times as large as these classical ones.", "With a U the couplings and magnons may still be too strong. Classical spins order too low, which can hide that in the temperature.", "The remaining notes are on the crystal's structure and ground state.", "In our tests on five chlorides and bromides, the gap in r²SCAN with a U was up to 1.5 eV too narrow. We have tested no fluoride, whose gap may be several eV too narrow.", "r²SCAN+U+rVV10 can choose the wrong magnetic order, or give one to a crystal that really has none."], "values": {"neel_temperature_K": null}, "structure": {"cell": {"a": 7.968, "b": 7.014, "c": 4.76, "beta": 103.31}, "sites": [["Cu", "4i", 0.3247, 0, 0.5327], ["Ti", "2a", 0, 0, 0], ["F", "4i", 0.1693, 0, 0.7836], ["F", "4i", 0.441, 0, 0.2384], ["F", "8j", 0.1295, 0.1781, 0.255]], "relaxed_in": "r²SCAN+U+rVV10 (U = 3 eV on Cu and 1.4 eV on Ti)", "starting_structure": "a calculated one from the Alexandria database"}, "ground_state": {"method": "r²SCAN+U+rVV10", "program": "dft", "energy_above_hull_meV_per_atom": 85, "magnetic_order": "antiferromagnetic"}, "notes_on_the_results": {"notes": ["Without a U, this fit gave KCuF₃ five times its measured temperature, so with spins on Cu none of the figures below is given as a value.", "They are fitted to E = −Σ J e·e over pairs of unit vectors, so a positive J favours parallel spins. There are 10 couplings, out to 7.0 Å, which take in those of longer bonds. Of the couplings, 1 is too small to tell from none, and taken as none. The fit has no separate term for 2 bonds within that reach, the shortest at 6.05 Å, so their couplings are either missing or taken in by others. The fit misses the energies by 0.00 meV per spin, where those energies span 5.0 meV per spin. The spins are Cu 1.0 μB, by the orders' net moments.", "The chief couplings in meV, each with the first atom's number of such neighbours and how their spins lie: Cu–Cu +3.58 (1 at 2.88 Å, parallel), +0.02 (2 at 3.69 Å, parallel), −0.73 (1 at 4.68 Å, opposed), +0.04 (2 at 4.76 Å, opposed), +0.02 (1 at 5.11 Å, parallel), +0.01 (4 at 5.31 Å, parallel), −0.01 (2 at 6.00 Å, opposed), −0.61 (1 at 6.36 Å, opposed), 0.00 (2 at 7.01 Å, parallel).", "All of one atom's couplings add up to: Cu +4.94 meV. In such a sum each counts as positive where it favours this order. In the model, parallel spins lie 1.3 meV per spin above this order, with the structure held.", "In the model this order is stable against every small turn, so no spiral, canting or other order lies lower.", "In a classical Monte Carlo (UppASD) it orders at 5.8 K, against 19 K in mean field. The Curie–Weiss temperature is +9.3 K for these classical spins.", "Magnons, by UppASD's linear spin-wave theory without anisotropy: their band is 17 meV wide, and long waves travel at 2.3 km/s in the fastest direction and 0.32 in the slowest."]}, "run_times": {"this_property": ["r²SCAN+U+rVV10 single point, 17 runs (22 atoms, spin-polarised): from 7 s (40 k-points) to 34 s (48 k-points) on 16 vCPUs, summing to 3.9 min.", "r²SCAN+U+rVV10 single point, 2 runs (11 atoms, 75 k-points, spin-polarised): 11 to 14 s each on 4 vCPUs.", "UppASD, classical Heisenberg Monte Carlo temperature scan with the model's ground state and spin waves (4 spins and 32 couplings per cell, supercells of some thousands of spins): 23 s on 16 vCPUs (AMD EPYC).", "Together these used 70 vCPU-minutes."]}}